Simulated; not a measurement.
{"formula": "Na4Sn4(C2O4)3F6", "space_group": "P-1", "property": "electric field gradients and quadrupole couplings", "method": {"name": "r²SCAN", "program": "dft", "known_error": "In our tests on 74 crystals, 83 quadrupole couplings of various elements lay typically 10% from the measured ones, and within 25% four times in five, though small ones can be far off."}, "notes": ["The gradients are for atoms at rest. Vzz is the tensor's principal value of largest size. A coupling is the size of eQVzz/h, for the isotope's tabulated quadrupole moment Q (Stone, IAEA, INDC(NDS)-0833, 2021). A site's number counts its element's sites in the structure's order.", "Spin–orbit coupling is left out, which can move the gradients at and beside Sn. In our tests it moved some heavy elements' by next to nothing, and Bi's in Bi₂Se₃ by over half.", "The remaining notes are on the crystal's structure and ground state.", "The gap in r²SCAN is typically 20 to 30% too narrow, by our tests."], "caution": "Some of these results are doubtful; see the notes after them.", "values": {"sites": {"Na1": {"Vzz_1e21_V_per_m2": -1.05, "asymmetry": 0.81, "Vzz_axis": "at 32° to its shortest bond (to F)", "isotope": "23Na", "quadrupole_coupling_size_MHz": 2.64, "highest_NQR_line_MHz": 1.46}, "Na2": {"Vzz_1e21_V_per_m2": -1.27, "asymmetry": 0.69, "Vzz_axis": "at 15° to its shortest bond (to F)", "isotope": "23Na", "quadrupole_coupling_size_MHz": 3.19, "highest_NQR_line_MHz": 1.72}, "Sn1": {"Vzz_1e21_V_per_m2": -20.6, "asymmetry": 0.33}, "Sn2": {"Vzz_1e21_V_per_m2": -24.3, "asymmetry": 0.31}, "C1": {"Vzz_1e21_V_per_m2": 3.74, "asymmetry": 0.32}, "C2": {"Vzz_1e21_V_per_m2": 3.72, "asymmetry": 0.41}, "C3": {"Vzz_1e21_V_per_m2": 3.75, "asymmetry": 0.35}, "O1": {"Vzz_1e21_V_per_m2": -11.7, "asymmetry": 0.69, "isotope": "17O", "quadrupole_coupling_size_MHz": 7.25, "highest_NQR_line_MHz": 2.02}, "O2": {"Vzz_1e21_V_per_m2": 9.79, "asymmetry": 0.99, "isotope": "17O", "quadrupole_coupling_size_MHz": 6.06, "highest_NQR_line_MHz": 1.6}, "O3": {"Vzz_1e21_V_per_m2": -10.0, "asymmetry": 0.98, "isotope": "17O", "quadrupole_coupling_size_MHz": 6.21, "highest_NQR_line_MHz": 1.65}, "O4": {"Vzz_1e21_V_per_m2": -12.4, "asymmetry": 0.33, "isotope": "17O", "quadrupole_coupling_size_MHz": 7.67, "highest_NQR_line_MHz": 2.26}, "O5": {"Vzz_1e21_V_per_m2": -10.5, "asymmetry": 0.7, "isotope": "17O", "quadrupole_coupling_size_MHz": 6.5, "highest_NQR_line_MHz": 1.81}, "O6": {"Vzz_1e21_V_per_m2": -14.4, "asymmetry": 0.22, "isotope": "17O", "quadrupole_coupling_size_MHz": 8.91, "highest_NQR_line_MHz": 2.65}, "F1": {"Vzz_1e21_V_per_m2": 6.26, "asymmetry": 0.1}, "F2": {"Vzz_1e21_V_per_m2": 7.87, "asymmetry": 0.15}, "F3": {"Vzz_1e21_V_per_m2": 7.93, "asymmetry": 0.24}}}, "structure": {"cell": {"a": 5.979, "b": 8.754, "c": 9.195, "alpha": 68.66, "beta": 81.16, "gamma": 83.06}, "sites": [["Na", "2i", 0.1471, 0.2584, 0.129], ["Na", "2i", 0.2815, 0.9498, 0.9295], ["Sn", "2i", 0.1512, 0.4276, 0.6889], ["Sn", "2i", 0.1723, 0.8586, 0.3695], ["C", "2i", 0.4041, 0.5023, 0.2209], ["C", "2i", 0.4038, 0.6038, 0.8393], ["C", "2i", 0.4164, 0.0774, 0.483], ["O", "2i", 0.2057, 0.4792, 0.2104], ["O", "2i", 0.2019, 0.578, 0.8286], ["O", "2i", 0.2483, 0.0791, 0.4133], ["O", "2i", 0.4575, 0.1897, 0.5252], ["O", "2i", 0.4639, 0.6026, 0.274], ["O", "2i", 0.4548, 0.7025, 0.8941], ["F", "2i", 0.0663, 0.9588, 0.7512], ["F", "2i", 0.1108, 0.2253, 0.8946], ["F", "2i", 0.3644, 0.9645, 0.1568]], "relaxed_in": "r²SCAN", "starting_structure": "a measured one from the Crystallography Open Database"}, "ground_state": {"method": "r²SCAN", "program": "dft", "energy_above_hull_meV_per_atom": 114, "magnetic_order": "none"}, "notes_on_the_results": {"notes": ["Where the asymmetry is near 1, Vzz's sign and axis say little."]}, "run_times": {"this_property": ["r²SCAN single point with electric field gradients (32 atoms, 96 k-points): 15 s on 16 vCPUs (AMD EPYC)."]}}